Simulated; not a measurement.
{"formula": "SrLaPdAg", "space_group": "Amm2", "property": "relaxed structure and formation energy", "method": {"name": "r²SCAN", "program": "dft", "known_error": "On alloys and other crystals with few anions or none in our tests, it missed measured formation enthalpies by 0.05 eV per atom and volumes by 1.5% on average. Its competing phases and elements may have used any of our builds. Put on one zero, their energies agreed within 0.13 meV per atom in nine of ten, but about one magnetic run in fifty ended in another state."}, "notes": ["A learned potential took the relaxation's first steps, and DFT finished it. No distortion of lower symmetry was looked for, except any that an order of spins or orbitals brings, so the crystal may be unstable against one.", "The hull is built from a list of measured and predicted phases of these elements, in the same method. Most of those were relaxed by a learned potential and then loosely by DFT, which in a few left the potential's cell as it was.", "In our tests the cohesive energies of 22 transition metals missed by 0.4 eV per atom on average, and a compound carries its elements' errors in proportion.", "The states at the Fermi level are averaged over about 0.1 eV.", "Our list of phases has no other structure of this formula, so none was compared."], "values": {"formation_energy_eV_per_atom": -0.491, "energy_above_hull_meV_per_atom": 75, "cohesive_energy_eV_per_atom": 3.67, "band_gap_eV": 0.0, "states_at_fermi_level_per_eV_per_atom": 0.75, "unenhanced_sommerfeld_coefficient_mJ_per_K2_per_mol_of_atoms": 1.77, "density_g_per_cm3": 6.51, "volume_Å3_per_atom": 28.11, "magnetic_order": "none", "dimensions_of_bonding": 3, "is_polar": true, "nearest_neighbours_Å": {"Pd–Ag": 2.94, "La–Pd": 3.12, "Sr–Ag": 3.19}, "neighbours": {"Sr": "4 Ag at 3.19 Å, 3 Pd (1 at 3.25 and 2 at 3.43 Å) and 6 La (2 at 3.99 and 4 at 4.08 Å)", "La": "4 Pd at 3.12 Å, 3 Ag (2 at 3.21 and 1 at 3.54 Å) and 6 Sr (2 at 3.99 and 4 at 4.08 Å)", "Pd": "2 Ag at 2.94 Å, 4 La at 3.12 Å and 3 Sr (1 at 3.25 and 2 at 3.43 Å)", "Ag": "2 Pd at 2.94 Å, 4 Sr at 3.19 Å and 3 La (2 at 3.21 and 1 at 3.54 Å)"}, "lowest_mixture_of_other_formulas": [{"formula": "SrAg", "space_group": "Pnma", "share_of_atoms": 0.5, "formation_energy_eV_per_atom": -0.289, "structure_is_from": "the Materials Project"}, {"formula": "LaPd", "space_group": "Cmcm", "share_of_atoms": 0.5, "formation_energy_eV_per_atom": -0.844, "structure_is_from": "the Materials Project"}], "energy_above_that_mixture_meV_per_atom": 75}, "structure": {"cell": {"a": 4.522, "b": 4.16, "c": 11.955}, "sites": [["Sr", "2a", 0, 0, 0], ["La", "2b", 0.5, 0, 0.2754], ["Pd", "2a", 0, 0, 0.7283], ["Ag", "2b", 0.5, 0, 0.5712]], "relaxed_in": "r²SCAN", "before_relaxation": {"source": "a calculated one from the Alexandria database", "space_group": "Amm2", "cell": {"a": 4.563, "b": 4.169, "c": 11.967}, "sites": [["Sr", "2a", 0, 0, 0], ["La", "2b", 0.5, 0, 0.2759], ["Pd", "2a", 0, 0, 0.7298], ["Ag", "2b", 0.5, 0, 0.5703]]}}, "notes_on_the_results": {"notes": ["The formation energy is relative to fcc Sr (ferromagnetic in r²SCAN, unlike the real metal; the moments lower that metal by about 8 meV per Sr atom), double hcp La, fcc Pd (ferromagnetic in r²SCAN, unlike the real metal; the moments lower that metal by about 10 meV per Pd atom) and fcc Ag.", "No lower state came from starting with parallel or opposed spins."]}, "run_times": {"relaxation_and_ground_state": ["The learned potential PET-MAD, first guess at the structure, which DFT may not use (4 atoms): 12 s on 4 vCPUs (AMD EPYC).", "r²SCAN single point, 10 runs: from 8 s (4 atoms, 270 k-points, light settings) to 31 s (8 atoms, 144 k-points, spin-polarised, light settings) on 4 vCPUs, summing to 3.1 min.", "r²SCAN relaxation (4 atoms, 324 k-points, 5 steps): 23 s on 4 vCPUs (Intel Xeon).", "r²SCAN relaxation (4 atoms, 1,920 k-points, 4 steps): 16 s on 16 vCPUs (AMD EPYC).", "r²SCAN single point with band energies (4 atoms, 400 k-points, bands at 318 k-points): 26 s on 4 vCPUs (AMD EPYC).", "Together these used 21 vCPU-minutes."]}}